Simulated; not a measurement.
{"formula": "Ca4Sb6O19", "space_group": "I23", "property": "Mössbauer parameters", "of": {"nucleus": "121Sb"}, "method": {"name": "r²SCAN", "program": "dft", "known_error": "In our tests its isomer shifts missed 16 measured ones by 0.5 mm/s on average, and its quadrupole couplings missed 83 measured ones of various elements, three of them Sb's, by 10% in the median."}, "notes": ["The parameters are for atoms at rest. Velocities are for the γ ray of 37.13 keV. The coupling is eQVzz, for the ground level's tabulated quadrupole moment Q of −543 mb (Stone, IAEA, INDC(NDS)-0833, 2021).", "The isomer shift is against InSb, from the density at the nucleus by a straight line that is fitted to the measured shifts of 16 sites. In our tests that line put InSb itself at +0.47 mm/s, and not at zero. How well it ranks similar crystals hasn't been tested.", "Spin–orbit coupling is left out, which can move the gradients at and beside Sb. In our tests it moved some heavy elements' by next to nothing, and Bi's in Bi₂Se₃ by over half.", "The remaining notes are on the crystal's structure and ground state.", "The gap in r²SCAN is typically 20 to 30% too narrow, by our tests."], "values": {"sites": {"Sb": {"isomer_shift_mm_per_s": 8.31, "quadrupole_coupling_mm_per_s": 1.12, "Vzz_1e21_V_per_m2": -2.56, "asymmetry": 0.23, "Vzz_axis": "at 36° to its shortest bond (to O)"}}}, "structure": {"cell": {"a": 9.244}, "sites": [["Ca", "8c", 0.1408, 0.1408, 0.1408], ["Sb", "12e", 0.1647, 0.5, 0], ["O", "2a", 0, 0, 0], ["O", "12d", 0.3581, 0, 0], ["O", "24f", 0.0114, 0.2863, 0.3273]], "relaxed_in": "r²SCAN", "starting_structure": "a calculated one from the Alexandria database"}, "ground_state": {"method": "r²SCAN", "program": "dft", "energy_above_hull_meV_per_atom": 73, "magnetic_order": "none"}, "notes_on_the_results": {"notes": ["By Löwdin's projections, Sb's valence shell holds 0.97 s and 1.77 p electrons, of which the p orbital along the axis of Vzz holds 0.59 electrons, and the two across it 0.59 each on average. These counts move charge from anions to cations, so they compare only between sites with like neighbours, and to about 0.03 electron. In our tests an imbalance of under 0.2 electron followed the gradient poorly. In a few test crystals an s electron was worth about −19 mm/s of shift, and a p electron +1."]}, "run_times": {"this_property": ["r²SCAN single point with electric field gradients (29 atoms, 5×5×5 k-mesh): 24 s on 4 vCPUs (AMD EPYC).", "r²SCAN single point (29 atoms, 5×5×5 k-mesh): 38 s on 4 vCPUs (AMD EPYC).", "Together these used 4.1 vCPU-minutes."]}}